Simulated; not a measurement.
{"what": "The passage of one NO molecule from the gas through monolayer h-BN with a triangular 16-atom hole (ten B and six N) whose 12 rim atoms are replaced by O.", "series": ["Gases through monolayer h-BN with a triangular 16-atom hole (ten B and six N) whose 12 rim atoms are replaced by O (the gas changes)", "NO through openings in monolayer h-BN (the opening changes)"], "method": "Plane-wave PAW DFT in VASP 6.6.1, with Gaussian smearing of 0.01 eV, and a correction of the energy for the cell's dipole. Structures, and every value that names no other method, are from r²SCAN+rVV10 on Γ alone, at its own lattice constant. Structures, paths and vibrations are on quicker settings (450 eV, coarser grids and softer datasets), and the values under energies are single points at 500 eV. At each minimum and top the next lower total moment was tried too. So was the next higher, if the free guest and the empty sheet have that much, if moments were opposed, or if the gap for turning a spin was under 1.2 eV. Where a low-lying state had two or more unpaired electrons on separate atoms, one start with those opposed was tried as well. The values of HSE06+D3(BJ), rev-vdW-DF2, RPBE+D3(0) are single points at those structures, from r²SCAN+rVV10's lowest spin state and any of another total within 0.4 eV, and not their own minima or saddles. D3 is added by the library dftd3, with no three-body term. The periodic cell is neutral, with one guest, and the sheet free-standing, with no substrate or field. Spin is collinear, with no spin–orbit coupling. Energies are static, with no zero-point or thermal terms, except where they say so.", "search": "The learned potential PET-MAD-S 1.6 proposed the structures. It relaxed the gas from 36 random places and turns within the sheet, each at a fixed height and within 4.0 Å of the defect's middle, and from ten above it. From 3 of the lowest of those in which the gas and the sheet stayed whole, it pulled the gas out to both sides, which gave 3 whole ways through. r²SCAN+rVV10 followed the lowest 2 unlike ones from end to end, by our own optimiser: each image was relaxed across the path, with a spring to its proposed place, and the saddles of any highest humps were then converged with no spring. A saddle's order was tested only in the gas's own vibrations. Minima were relaxed in r²SCAN+rVV10 with every atom free and the cell fixed. No way was tried on which the gas comes out in pieces or changes atoms with the sheet, and reactions weren't searched for, so a lower route or minimum may exist.", "lab_check": "This kind missed four of its five marks against measurements, in r²SCAN+rVV10, one of them only for want of two rates. The barriers out of bilayer silica's cage for Ar, Kr and Xe are 1% under, 11% over and 22% over those that we infer from release temperatures on Ru (Zhong et al., Adv. Funct. Mater. 29, 1806583), so their rise from Ar to Xe is 57% too steep. Ten wells on graphene are 19% deeper in all than values scaled from graphite's, and neon's twice as deep. Three wells' heights are within 4%. Of twelve measured limits on rates through perfect sheets, ten are met, and for two we have no rate. We found no measured barrier for a known vacancy, boundary or hole, so those are unchecked.", "known_errors": "The search can miss a lower path or minimum. Eight random cases were searched again, harder and from another seed: seven gave the same within 2 meV, and one a top 16% higher. In cells 1.8 times as large, three cases on graphene and h-BN had tops and wells within 7%. The other functionals are at the main one's lattice constant, so part of their spread is strain. In graphene and h-BN, RPBE gains about 0.8 eV for each Å by which the sheet's bonds lengthen in all, which can be most of a low barrier, and rev-vdW-DF2 a third of that. On the chalcogenides that turns the relaxations' noise into up to 0.01 eV, or all of helium's well. ", "definitions": "Energies count from the free, relaxed gas and the empty sheet, unless they say otherwise. The path runs from above the sheet to below it. A height is that of the gas's centre of mass over the sheet's middle plane, as that lies about the opening. A well is a minimum in which the gas is whole, and none of its atoms lies within 1.2 times their covalent radii's sum of one of the sheet's. A minimum that fails that test counts as bonded, but for a noble gas's. The energy that is simply called the well's is that of the lowest before the path's first hump, or where the faces are alike or, as here, a flat sheet buckles by under 0.3 Å, of any deeper one after its last, whose mirror image would come first. One within the opening is any between the first and last humps, and can lie outside the sheet. The contacts are the shortest, and the tightest for the atoms' covalent radii, and needn't be whole shells. An element's widening is the mean move, away from the gas and within the sheet's plane, of its atom that is nearest to the gas and any up to 0.3 Å further. A tilt is the angle of the line from its N to its O from the upward normal.", "doubts": ["Some of these results are doubtful; see the notes after them."], "empty_sheet": {"cell": "B54O12N46", "lattice_constant_A": 2.498, "faces_are_alike": false, "widest_straight_channel_radius_to_the_nuclei_A": 3.88, "buckling_A": 0.17, "cell_moment_muB": 0, "gap_between_the_cells_levels_at_Γ_eV": {"r²SCAN+rVV10": 5.56, "HSE06+D3(BJ)": 6.05}, "about": "This is the lowest form that was found from starts near the plain cut. One whose atoms have hopped to other sites could be lower.", "largest_move_as_the_opening_relaxed_A": 0.14}, "free_gas": {"bonds_A": ["N–O 1.159"], "moment_muB": {"r²SCAN+rVV10": 1.0, "HSE06+D3(BJ)": 1.0, "rev-vdW-DF2": 1.0, "RPBE+D3(0)": 1.0}}, "outcome": "In r²SCAN+rVV10 the path's images show no hump of over 0.02 eV, so no saddle was climbed.", "energies": {"well_over_the_free_gas_eV": {"r²SCAN+rVV10": -0.11, "HSE06+D3(BJ)": -0.07, "rev-vdW-DF2": -0.094, "RPBE+D3(0)": -0.082}}, "agreement": {"well_over_the_free_gas": "The 4 functionals span 0.040 eV (36% of r²SCAN+rVV10's value), and agree on the sign."}, "well": {"height_A": -0.02, "from_the_axis_A": 1.2, "tilt_degrees": 90, "own_bonds_A": ["N–O 1.160"], "closest_contacts_A": ["N to O 2.79", "N to O 2.82"], "bader_charge_e": -0.02, "largest_move_of_a_sheet_atom_A": 0.05, "cell_moment_muB": {"r²SCAN+rVV10": 1.0, "HSE06+D3(BJ)": 1.0, "rev-vdW-DF2": 1.0, "RPBE+D3(0)": 1.0}, "gap_between_the_cells_levels_at_Γ_eV": {"r²SCAN+rVV10": 1.16, "HSE06+D3(BJ)": 2.98}}, "path": {"about": "In r²SCAN+rVV10 on the quicker settings, with the smearing's entropy. Here energies count from the first image, in which the gas is already near the sheet, at about -0.05 eV from the free gas. The images include the saddles that were climbed. The others are only roughly relaxed, on springs, and can lie a few per cent over those. Of two humps that mirror each other only one was climbed.", "images_height_A": [3.39, 2.86, 2.32, 1.79, 1.28, 0.77, 0.26, -0.27, -0.81, -1.31, -1.82, -2.34, -2.87, -3.4], "images_eV": [0.0, -0.02, -0.05, -0.03, -0.04, -0.04, -0.05, -0.05, -0.04, -0.04, -0.03, -0.03, -0.01, 0.0], "images_tilt_degrees": [80, 82, 91, 75, 73, 79, 85, 90, 101, 104, 105, 104, 105, 105], "images_cell_moment_muB": [1.0, 1.0, 1.0, 1.0, 1.0, 1.0, 1.0, 1.0, 1.0, 1.0, 1.0, 1.0, 1.0, 1.0]}, "structures": {"about": "Cartesian positions in Å, from r²SCAN+rVV10, of the guest and then of 30 of the sheet's atoms about its way.", "cell": [[19.986, 0.0, 0.0], [-9.993, 17.309, 0.0], [0.0, 0.0, 14.0]], "empty": ["B -2.45 4.35 -0.03", "O -1.22 3.69 -0.04", "B 2.54 -4.30 -0.05", "N 3.77 -5.04 -0.01", "O 2.58 -2.90 -0.06", "O 3.81 -0.78 -0.06", "B 0.00 4.35 -0.02", "O 1.22 3.69 -0.04", "B 5.02 -4.33 0.02", "B 3.76 -2.17 -0.04", "N 5.01 -2.89 0.01", "B 4.99 -0.05 -0.04", "O 5.03 1.33 -0.06", "B 2.45 4.35 -0.03", "O 3.66 3.69 -0.05", "B -5.02 -4.33 0.04", "N -3.77 -5.04 0.01", "N -5.01 -2.89 0.03", "B -4.99 -0.05 -0.02", "O -3.81 -0.78 -0.04", "O -5.03 1.33 -0.04", "B -1.28 -6.40 -0.05", "N 0.00 -7.11 -0.06", "B -2.54 -4.30 -0.03", "O -1.36 -5.02 -0.05", "B -3.76 -2.17 -0.02", "O -2.58 -2.90 -0.04", "O -3.66 3.69 -0.05", "B 1.28 -6.40 -0.05", "O 1.36 -5.02 -0.07"], "well": ["N -0.01 -1.82 -0.07", "O -0.02 -0.66 -0.07", "B -2.45 4.35 -0.04", "O -1.22 3.69 -0.06", "B 2.54 -4.30 -0.05", "N 3.78 -5.04 0.00", "O 2.59 -2.90 -0.07", "O 3.81 -0.78 -0.07", "B 0.00 4.35 -0.03", "O 1.22 3.69 -0.06", "B 5.02 -4.33 0.04", "B 3.77 -2.17 -0.04", "N 5.02 -2.90 0.02", "B 4.99 -0.05 -0.05", "O 5.03 1.33 -0.08", "B 2.45 4.35 -0.04", "O 3.66 3.69 -0.08", "B -5.02 -4.33 0.05", "N -3.78 -5.04 0.01", "N -5.02 -2.90 0.03", "B -4.99 -0.05 -0.04", "O -3.81 -0.78 -0.07", "O -5.03 1.33 -0.07", "B -1.28 -6.40 -0.07", "N 0.00 -7.11 -0.08", "B -2.54 -4.30 -0.05", "O -1.37 -5.01 -0.08", "B -3.77 -2.17 -0.04", "O -2.59 -2.90 -0.07", "O -3.66 3.69 -0.07", "B 1.28 -6.40 -0.07", "O 1.37 -5.01 -0.08"]}, "notes_on_the_results": {"doubts": ["Another proposed path gave no reliable top, and could be lower."]}, "run_times": ["r²SCAN+rVV10 relaxations of the perfect sheet's unit in VASP, at eight lattice constants (2 atoms): 412 s on 8 vCPUs (AMD EPYC).", "starting structures, relaxed by the learned potential PET-MAD-S 1.6, 2 runs (112 atoms): 98 to 314 s each on 4 vCPUs (AMD EPYC).", "r²SCAN+rVV10 relaxation in VASP, with any trials of other spin states, 6 runs (112 to 114 atoms): 2,691 to 11,978 s each on 16 vCPUs (AMD EPYC, Intel Xeon).", "r²SCAN+rVV10 relaxation in VASP, with any trials of other spin states (2 atoms): 1,289 s on 8 vCPUs (Intel Xeon).", "a search for resting places and paths, by the learned potential PET-MAD-S 1.6 (114 atoms): 1,246 s on 8 vCPUs (AMD EPYC).", "r²SCAN+rVV10 relaxation of one image across its path, in VASP, 103 runs (114 atoms): 915 to 10,558 s each on 16 vCPUs (AMD EPYC, Intel Xeon).", "r²SCAN+rVV10 search for a saddle in VASP, which didn't settle, 3 runs (114 atoms): 13,507 to 24,017 s each on 16 vCPUs (AMD EPYC).", "single points in VASP, with any trials of other spin states, by r²SCAN+rVV10, rev-vdW-DF2, RPBE+D3(0), 3 runs (2 to 114 atoms): 1,033 to 2,906 s each on 16 vCPUs (AMD EPYC, Intel Xeon).", "single points in VASP, with any trials of other spin states, by r²SCAN+rVV10, HSE06+D3(BJ), 2 runs (112 to 114 atoms): 1,352 to 2,553 s each on 32 vCPUs (AMD EPYC, Intel Xeon).", "the guest's vibrations by finite differences, in r²SCAN+rVV10, in VASP (2 atoms): 1,518 s on 8 vCPUs (AMD EPYC).", "single points of the free guest in VASP, with no result as it ran out of memory, 2 runs: 93 to 276 s each on 8 vCPUs (AMD EPYC).", "single points in VASP, with any trials of other spin states, by r²SCAN+rVV10, HSE06+D3(BJ) (2 atoms): 560 s on 16 vCPUs (Intel Xeon).", "single points in VASP, with any trials of other spin states, by r²SCAN+rVV10 (2 atoms): 184 s on 8 vCPUs (Intel Xeon)."]}